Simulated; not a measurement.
{"formula": "La5AgSn2", "space_group": "I4/mmm", "property": "orbital make-up of the electronic states", "method": {"name": "r²SCAN, with Löwdin's projections of the states", "program": "our DFT code", "known_error": "In our tests on 61 crystals, our DFT code and VASP agreed within 0.05 eV on a centre and 1 point on a share nine times in ten, but another choice of orbitals often changes a share by 10 to 60% of itself, and typically moves a centre by 0.1 eV, or by 0.3 for an early metal's d and 0.7 for a metal's p."}, "notes": ["Our DFT code projects the states on free atoms' orbitals, made orthogonal by Löwdin's method, and our own script averages over energy, so counts and shares are approximate.", "A shell's centre is the mean energy of the middle 80% of its filled states, over all its element's atoms, and its marks are the means around their 10% and 90% points. Its count includes its share of the bonds, so a formally empty shell has one too.", "Energies are from the Fermi level, and states are counted down to −12 eV, or −17 for La 5d, Sn 5s and Sn 5p. A shell may have gaps between its marks, so its centre is a mean and needn't be a level. Weight in a distant band can pull a mark far out, and the centre too.", "Densities of states are of both spins, and are converged to about 5%, except beside narrow peaks and in dips. Those at the Fermi level are averaged over about 0.1 eV, so beside a steep edge they take in its tail.", "The rest of the states lies in shells that aren't named, such as most elements' outer s, or in no orbital, as between the atoms. Most metals' empty p shells aren't projected on, so their neighbours' counts and shares take in part of that weight.", "The d shell of La is wide enough to take in part of the neighbours' states, so its weight in the filled states and at the Fermi level can be too high.", "The f shell of La is empty in the free atom, so its count is mixed in from other states, and its weight in the filled states and at the Fermi level depends much on the projection.", "These states are calculated without spin–orbit coupling, which would split Sn 5p."], "structure": {"cell": {"a": 7.282, "c": 9.237}, "sites": [["La", "2a", 0, 0, 0], ["La", "8f", 0.25, 0.25, 0.25], ["Ag", "2b", 0, 0, 0.5], ["Sn", "4c", 0, 0.5, 0]], "relaxed_in": "r²SCAN", "starting_structure": "a calculated one from the Alexandria database"}, "values": {"filled_shells": {"La 5d": {"electrons_per_atom": 2.3, "centre_eV": -1.31, "lower_mark_eV": -4.4, "upper_mark_eV": -0.2}, "La 4f": {"electrons_per_atom": 0.1, "centre_eV": -0.93, "lower_mark_eV": -3.1, "upper_mark_eV": -0.1}, "Ag 4d": {"electrons_per_atom": 9.8, "centre_eV": -4.54, "lower_mark_eV": -4.6, "upper_mark_eV": -4.4}, "Sn 5s": {"electrons_per_atom": 1.4, "centre_eV": -7.07, "lower_mark_eV": -7.4, "upper_mark_eV": -5.9}, "Sn 5p": {"electrons_per_atom": 2.9, "centre_eV": -1.73, "lower_mark_eV": -2.9, "upper_mark_eV": -0.6}}, "states_at_the_fermi_level_per_eV_per_atom": 1.02, "mean_states_per_eV_per_atom_in_ranges_from_the_fermi_level": {"−1.5 to 0 eV": 0.91, "−0.3 to 0 eV": 1.16, "0 to 0.3 eV": 0.93, "0 to 1.5 eV": 1.11}, "shares_at_the_fermi_level_percent": {"La 5d": 74, "Sn 5p": 9, "La 4f": 8, "Ag 4d": 1, "the rest": 9}, "states_at_the_fermi_level_per_eV_per_atom_of_its_element": {"La 5d": 1.2, "La 4f": 0.12, "Ag 4d": 0.072, "Sn 5s": 0.011, "Sn 5p": 0.37}}, "ground_state": {"method": "r²SCAN", "program": "our DFT code", "energy_above_hull_meV_per_atom": 116, "magnetic_order": "none"}, "notes_on_the_results": {"notes": ["Within 1.5 eV of the Fermi level the density of states, per eV and atom and averaged over about 0.1 eV, is highest (1.52) at the upper end of that range. Within 1.5 eV of the Fermi level it is lowest (0.51) at −0.85 eV."]}, "run_times": {"this_property": ["Our DFT code, r²SCAN single point with density of states (8 atoms, 7×7×7 k-mesh, 13×13×13 k-mesh for the density of states): 35 s on 16 vCPUs (Intel Xeon)."]}}